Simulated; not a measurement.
{"formula": "CoMn5S8", "space_group": "F-43m", "property": "relaxed structure and formation energy", "method": {"name": "r²SCAN", "program": "dft", "known_error": "On magnetic metals in our tests, it missed measured formation enthalpies by 0.08 eV per atom and volumes by 2% on average. Its competing phases and elements may have used any of our builds. Put on one zero, their energies agreed within 0.13 meV per atom in nine of ten, but about one magnetic run in fifty ended in another state."}, "notes": ["A learned potential took the relaxation's first steps, and DFT finished it. No distortion of lower symmetry was looked for, except any that an order of spins or orbitals brings, so the crystal may be unstable against one.", "The hull is built from a list of measured and predicted phases of these elements, in the same method. Most of those were relaxed by a learned potential and then loosely by DFT, which in a few left the potential's cell as it was.", "In our tests the cohesive energies of 22 transition metals missed by 0.4 eV per atom on average, and a compound carries its elements' errors in proportion.", "The states at the Fermi level are averaged over about 0.1 eV.", "A label such as Mn1 counts that element's sites, in the structure's order.", "Our list of phases has no other structure of this formula, so none was compared.", "Without a U, r²SCAN can turn an insulating sulfide or selenide with moments into a metal, as r²SCAN did GaV₄S₈ in our tests, though most such metals had no gap in HSE06 either.", "r²SCAN can give a metal moments that are too large, or that the real one lacks, and can choose the wrong order.", "r²SCAN's large moments on Mn made several metals' volumes over 5% too large in our tests."], "structure": {"cell": {"a": 10.029}, "sites": [["Co", "4a", 0, 0, 0], ["Mn", "4c", 0.25, 0.25, 0.25], ["Mn", "16e", 0.6249, 0.6249, 0.6249], ["S", "16e", 0.3841, 0.3841, 0.3841], ["S", "16e", 0.8697, 0.8697, 0.8697]], "relaxed_in": "r²SCAN", "before_relaxation": {"source": "a calculated one from the Alexandria database", "space_group": "F-43m", "cell": {"a": 9.771}, "sites": [["Co", "4a", 0, 0, 0], ["Mn", "4c", 0.25, 0.25, 0.25], ["Mn", "16e", 0.6296, 0.6296, 0.6296], ["S", "16e", 0.3852, 0.3852, 0.3852], ["S", "16e", 0.8709, 0.8709, 0.8709]]}}, "values": {"formation_energy_eV_per_atom": -0.884, "energy_above_hull_meV_per_atom": 23, "cohesive_energy_eV_per_atom": 4.06, "band_gap_eV": 0.0, "states_at_fermi_level_per_eV_per_atom": 0.39, "unenhanced_sommerfeld_coefficient_mJ_per_K2_per_mol_of_atoms": 0.92, "density_g_per_cm3": 3.89, "volume_Å3_per_atom": 18.01, "magnetic_order": "ferrimagnetic", "kind_of_order_is_decided_in_this_method": true, "net_moment_μB_per_formula_unit": 8.0, "dimensions_of_bonding": 3, "is_polar": false, "nearest_neighbours_Å": {"Co–S": 2.26, "Mn–S": 2.33}, "neighbours": {"Co": "4 S at 2.26 Å [CoS₄ tetrahedron]", "Mn1": "4 S at 2.33 Å [MnS₄ tetrahedron]", "Mn2": "6 S (3 at 2.42 and 3 at 2.46 Å) [MnS₆ octahedron, angles 86 to 93°]", "S1": "4 Mn (1 at 2.33 and 3 at 2.42 Å)", "S2": "1 Co at 2.26 Å and 3 Mn at 2.46 Å"}, "shortest_distances_of_other_pairs_Å": {"Mn–Mn": 3.54}, "lowest_mixture_of_other_formulas": [{"formula": "MnS", "space_group": "F-43m", "share_of_atoms": 0.571, "formation_energy_eV_per_atom": -1.12, "structure_is_from": "the Materials Project"}, {"formula": "CoS2", "space_group": "Pa-3", "share_of_atoms": 0.214, "formation_energy_eV_per_atom": -0.46, "structure_is_from": "the Materials Project"}, {"formula": "MnS2", "space_group": "P-3m1", "share_of_atoms": 0.214, "formation_energy_eV_per_atom": -0.782, "structure_is_by_analogy": true}], "energy_above_that_mixture_meV_per_atom": 23}, "notes_on_the_results": {"notes": ["Through its 4 S, Co shares corners with 12 Mn. Through its 4 S, Mn1 shares corners with 12 Mn (Mn–S–Mn 122°). Through its 6 S, Mn2 shares edges with 6 Mn, and corners with 3 Co and 3 Mn (Mn–S–Mn 122°).", "The formation energy is relative to ferromagnetic fcc Co (lower in r²SCAN than its usual form), antiferromagnetic δ-Mn (lower in r²SCAN than its usual form) and orthorhombic S₈.", "The MnS in the mixture lies 45 meV per atom below its usual form, which is in space group Fm-3m (COD 9008675).", "The relaxed crystal is itself among the listed phases, one from Alexandria.", "Against the structure on which the magnetic orders were first compared, the lowest one's relaxation shifts atoms by up to 0.04 Å."]}, "run_times": {"relaxation_and_ground_state": ["The learned potential PET-OMat, first guess at the structure, which DFT may not use (14 atoms): 14 s on 4 vCPUs (AMD EPYC).", "r²SCAN single point, 14 runs (14 atoms, spin-polarised): from 13 s to 33 s (both of those: 5×5×5 k-mesh, light settings) on 4 vCPUs (AMD EPYC), summing to 4.9 min.", "r²SCAN single point, 2 runs (28 atoms, 64 k-points, spin-polarised, light settings): 14 to 19 s each on 16 vCPUs (AMD EPYC).", "r²SCAN relaxation (14 atoms, 6×6×6 k-mesh, spin-polarised, 7 steps): 2.0 min on 16 vCPUs (AMD EPYC).", "r²SCAN relaxation (14 atoms, 6×6×6 k-mesh, spin-polarised, 5 steps): 14 s on 16 vCPUs (AMD EPYC).", "r²SCAN single point with band energies (14 atoms, 7×7×7 k-mesh, bands at 45 k-points, spin-polarised): 31 s on 16 vCPUs (Intel Xeon).", "r²SCAN single point with band energies (14 atoms, 7×7×7 k-mesh, bands at 2 k-points, spin-polarised): 28 s on 4 vCPUs (AMD EPYC).", "Together these used 75 vCPU-minutes."]}}